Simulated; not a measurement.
{"formula": "CsRbCuAs", "space_group": "P2_1/m", "property": "effective masses", "method": {"name": "r²SCAN+rVV10 without spin–orbit coupling or phonons, as the bare bands' conductivity masses, averaged over each edge's carriers at 300 K", "program": "The DFT code and BoltzTraP2 26.3.1", "known_error": "In our tests against HSE06 with spin–orbit coupling, r²SCAN's mean masses were 8% off for the electrons of 12 semiconductors and 13% off for the holes of nine, which were mostly too light."}, "notes": ["A carrier's mass is the harmonic mean over directions.", "The distance to the next band is the least at one k-point, among the states within 0.1 eV of the edge.", "Coordinates of k are in the reciprocal axes of the conventional cell."], "caution": "The crystal's structure or ground state is in some doubt; see the notes after the results.", "structure": {"cell": {"a": 6.167, "b": 6.163, "c": 7.159, "beta": 110.45}, "sites": [["Cs", "2e", 0.4429, 0.25, 0.8307], ["Rb", "2e", 0.7922, 0.25, 0.5134], ["Cu", "2a", 0, 0, 0], ["As", "2e", 0.1836, 0.25, 0.2455]], "relaxed_in": "r²SCAN+rVV10", "starting_structure": "a calculated one from the Open Quantum Materials Database"}, "values": {"electron_mass_mₑ": 0.41, "electron_masses_by_direction_mₑ": {"along b": 0.29, "at 9° from a": 0.45, "at 9° from the normal to the ab plane": 0.57}, "electron_density_of_states_mass_mₑ": 0.41, "effective_density_of_conduction_states_at_300_K_per_cm3": 6.5e+18, "conduction_bottom_at": "zone-boundary point k = (0, 0, 0.5)", "distance_to_the_next_conduction_band_eV": 0.57, "hole_mass_mₑ": 1.7, "hole_masses_by_direction_mₑ": {"along b": 1.1, "at 5° from a": 1.2, "at 5° from the normal to the ab plane": 7.4}, "hole_density_of_states_mass_mₑ": 1.8, "effective_density_of_valence_states_at_300_K_per_cm3": 5.9e+19, "valence_top_at": "Γ", "distance_to_the_next_valence_band_eV": 0.56}, "ground_state": {"method": "r²SCAN+rVV10", "program": "dft", "energy_above_hull_meV_per_atom": 0, "magnetic_order": "none"}, "notes_on_the_results": {"notes": ["The remaining notes are on the crystal's structure and ground state.", "At its size, the gap in r²SCAN+rVV10 is typically 20 to 40% too narrow, by our tests, and can be under half the real one."]}, "run_times": {"this_property": ["r²SCAN+rVV10 single point with band energies, 6 runs (8 atoms, 36 k-points): from 8 s (bands at 66 k-points) to 15 s (bands at 320 k-points) on 16 vCPUs (Intel Xeon), summing to 73 s.", "BoltzTraP2, band interpolation and Boltzmann transport (8 atoms, 4 bands, 692 irreducible k-points): 25 s on 4 vCPUs (AMD EPYC).", "Together these used 21 vCPU-minutes."]}}